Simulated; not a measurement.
{"formula": "Al2SiTe", "space_group": "I-42d", "property": "second-order optical susceptibility", "method": {"name": "r²SCAN perturbation theory to third order, for the electrons at low frequency with the ions held, on the structure from r²SCAN+rVV10", "program": "The DFT code, with our own scripts for the figures over directions", "known_error": "In our tests on CdTe, ZnGeP₂, GaAs and ZnO, whose gaps in r²SCAN are under 1.5 eV, the largest entries were 1.2, 1.2, 1.35 and 3.2 times those measured with infrared light (ZnO's by Zu et al., arXiv:2304.14532), and a smaller entry was far rougher."}, "notes": ["The response has local fields but no excitons, and keeps r²SCAN's own gap, which is about 1.3 eV on its k-mesh, though a mesh can miss the band edges.", "d is half of χ⁽²⁾, in Voigt's notation with x, y and z along a, b and c. Symmetry, and Kleinman's at low frequency, gives the entries that aren't listed, and all change sign in the inverted crystal.", "A powder's d is Kurtz and Perry's root mean square over orientations, which ignores phase matching. The largest d is a size, without its sign.", "A direction in square brackets is a lattice vector's.", "The values leave out spin–orbit coupling.", "The remaining notes are on the crystal's structure and ground state.", "The gap in r²SCAN+rVV10 is typically 20 to 30% too narrow, by our tests.", "With spin–orbit coupling a gap in r²SCAN+rVV10 is usually too narrow, so it needn't be nearer the real one than the gap without."], "structure": {"cell": {"a": 5.941, "c": 11.883}, "sites": [["Al", "8d", 0.2047, 0.25, 0.125], ["Si", "4a", 0, 0, 0], ["Te", "4b", 0, 0, 0.5]], "relaxed_in": "r²SCAN+rVV10", "starting_structure": "a calculated one from the Alexandria database"}, "values": {"powder_d_pm_per_V": 51.0, "largest_d_with_pump_and_harmonic_polarised_alike_pm_per_V": 69.6, "light_polarised_for_that_d": "along [221]", "d_pm_per_V": {"d14": -60.3}, "refractive_indices_for_light_polarised": {"across c": 3.12, "along c": 3.097}, "miller_ratio_pm_per_V": 0.078}, "ground_state": {"method": "r²SCAN+rVV10", "program": "dft", "energy_above_hull_meV_per_atom": 41, "magnetic_order": "none"}, "notes_on_the_results": {"notes": ["Miller's ratio is the powder's d over the cube of the mean linear susceptibility. The run bounds its own numerical error at 0.03 pm/V in an entry of d."]}, "run_times": {"this_property": ["r²SCAN DFPT Raman tensors and χ⁽²⁾ with their ground state (8 atoms, 4×4×4 k-mesh, 9×9×9 k-mesh for the density and further k-points of its own for the field's response): 90 s on 16 vCPUs (AMD EPYC)."]}}